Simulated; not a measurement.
{"formula": "Zn4SeS3", "space_group": "R3m", "property": "surface energy and band edges", "of": {"face": "(1 1 -2 3)", "terminations": ["S, with Zn at 0.11 Å, S at 0.47 Å, Zn at 0.58 Å and S at 0.93 Å beneath it as cut", "Zn, with Se at 0.14 Å beneath it as cut"]}, "method": {"name": "r²SCAN on a slab", "program": "dft"}, "notes": ["The cut breaks 8.2 Zn–S (2.33 to 2.35 Å) and 2.3 Zn–Se (2.41 Å) bonds per nm², for the two new faces together.", "The slab's two sides differ, so its energy and stress are their means, and any pair of numbers is in the order of the terminations.", "The slab is bare and stoichiometric. A learned potential (PET-OMat) chose its cut.", "The remaining notes are on the crystal's structure and ground state.", "The gap in r²SCAN is typically 20 to 30% too narrow, by our tests."], "caution": "Some of these results are doubtful; see the notes after them.", "values": {"mean_surface_energy_J_per_m2": null, "ionisation_energy_eV": null, "electron_affinity_eV": null}, "structure": {"cell": {"a": 3.859, "c": 37.837}, "sites": [["Zn", "3a", 0, 0, 0], ["Zn", "3a", 0, 0, 0.2445], ["Zn", "3a", 0, 0, 0.4963], ["Zn", "3a", 0, 0, 0.748], ["Se", "3a", 0, 0, 0.3092], ["S", "3a", 0, 0, 0.0615], ["S", "3a", 0, 0, 0.558], ["S", "3a", 0, 0, 0.8097]], "relaxed_in": "r²SCAN", "starting_structure": "a calculated one from the Alexandria database", "slab": {"atoms": 72, "thickness_A": 17.2, "surface_cell": {"a": 6.68, "b": 12.81, "gamma": 95.0}}}, "ground_state": {"method": "r²SCAN", "program": "dft", "energy_above_hull_meV_per_atom": 10, "magnetic_order": "none"}, "notes_on_the_results": {"notes": ["As cut, the slab has an electric field inside, from a polar cut or from charge that passes between its sides, and it wasn't relaxed. Another termination of this face needn't have one. Such a field tilts a slab's levels, and makes its energy depend on its thickness. So its figures are unreliable, and none is given as a value."], "on_the_method": {"known_error": "None applies, since it gives no value."}}, "run_times": {"this_property": ["The learned potential PET-OMat, first guess at the structure, which DFT may not use (8 atoms): 9 s on 4 vCPUs (AMD EPYC).", "The learned potential PET-OMat, screening and relaxations of candidate slabs, 4 runs (at most 128 atoms): from 35 s (1 face) to 2.8 min (13 faces) on 16 vCPUs, summing to 6.0 min.", "r²SCAN relaxation in a fixed cell, 2 runs (48 atoms, cell with vacuum, 4 steps): 4 s (6 k-points) and 4 s (5 k-points) on one H100 GPU.", "r²SCAN relaxation in a fixed cell, 2 runs (72 atoms, cell with vacuum): 65 s (5 k-points, 4 steps) and 74 s (6 k-points, 5 steps) on 16 vCPUs (AMD EPYC).", "r²SCAN single point, 7 runs: from 12 s (8 atoms, 78 k-points) to 81 s (48 atoms, 6 k-points, cell with vacuum) on 4 vCPUs, summing to 3.5 min.", "r²SCAN single point, 14 runs: from 25 s (48 atoms, 6 k-points, cell with vacuum) to 6.5 min (72 atoms, 45 k-points, cell with vacuum) on 16 vCPUs, summing to 27 min.", "r²SCAN single point with band energies, 2 runs (72 atoms, 6 k-points, cell with vacuum): 2.1 min (bands at 17 k-points) and 2.4 min (bands at 15 k-points) on 16 vCPUs (AMD EPYC).", "r²SCAN single point with band energies, 2 runs (8 atoms, bands at 1 k-point): 7 s (49 k-points) and 8 s (100 k-points) on 4 vCPUs (AMD EPYC).", "HSE06 single point (8 atoms, 100 k-points): 9 s on 16 vCPUs (AMD EPYC).", "HSE06 single point, 2 runs (48 atoms, cell with vacuum): 4.2 min (2 k-points) and 19 min (4 k-points) on 16 vCPUs (AMD EPYC).", "Together these used 17 vCPU-hours and 9 s of an H100.", "These runs were for 6 cuts of its faces together."]}}